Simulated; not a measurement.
{"material": "monolayer MoTe₂ on Hf(10-10)", "family": "contacts to monolayer semiconductors", "design": {"channel": "MoTe2", "contact": "Hf", "face": "(10-10)"}, "system": "monolayer MoTe₂ on Hf(10-10)", "channel": "MoTe₂", "contact": "Hf", "contact_structure": "hcp", "contact_face": "(10-10)", "method": "One unstrained sheet on a slab of the contact, relaxed in r²SCAN+rVV10 by our DFT code, with 0.1 eV of Gaussian smearing, from a structure that the learned potential PET-MAD had chosen and relaxed. The free sheet's HSE06 band edges, with spin–orbit shifts from r²SCAN in VASP, are placed by the electrostatic potential at the sheet's innermost atoms. The values are the cells' weighted mean.", "check_against_measurements": {"summary": "Against published spectra of 18 monolayers on clean conductors (such as those of Bruix et al.), hole barriers were 0.20 eV off (root mean square, and 0.64 at worst), and the change from one channel to another 0.13 eV off, while three monolayer transistors' electron barriers (Xing et al. and Liu et al.) were 0.16 to 0.63 eV under the calculated ones. The change from one contact to another is much less sure: in those spectra it was 0.23 eV off, no better than predicting no change (0.20), and in devices, mostly of thicker flakes that were calculated as one sheet, it was 0.34 eV off against 0.42, a gain that rests on one laboratory's series, with only 5 of 14 large calculated changes measured at half their size or more. One more measured contact gave no result, as its relaxation didn't settle. A later comparison, with one spectrum each of MoSSe, WSSe, PtTe₂, phosphorene, arsenene and PbI₂ (such as that of Sakano et al.), was worse: their hole barriers were 0.38 eV off (0.73 for phosphorene), and a change of channel 0.41 eV, against 0.73 for predicting none. Beyond those, only the dichalcogenides of Mo and W, PtSe₂, InSe and GaSe were compared. The other properties, the metallic compounds and most of the other contacts weren't.", "properties": {"electron barrier": {"bar": "missed, with an error of 0.23 eV in a change of contact in spectra, against 0.20 for predicting no change, though it met the bar in devices and, over all the spectra, for a change of channel", "least_change_taken_as_resolved": "0.45 eV"}, "hole barrier": {"bar": "missed, with an error of 0.23 eV in a change of contact in spectra, against 0.20 for predicting no change, though it met the bar in devices and, over all the spectra, for a change of channel", "least_change_taken_as_resolved": "0.45 eV"}}, "failed": {"a barrier's change between two contacts, against spectra": "an error in a change of 0.23 eV, against a bar of 0.40 and 0.20 for predicting no change, though it beat that against devices"}}, "limits": "This is an ideal, clean and static contact to an undoped sheet, unlike a metal that is evaporated straight onto one. The free sheet's edges are moved rigidly, which leaves out the contact's screening of the gap and the mixing of their states. Barriers read from transistors can be far lower. Only pure Fe, Co and Ni have spin, and no charge density wave is looked for, though a contact's free top layer can relax into one. The sheet can shift one thin slab's work function by up to about 0.3 eV.", "caution": "Some of these results are doubtful; see the notes after them.", "definitions": "The electron barrier is the sheet's conduction edge less the Fermi level, and the hole barrier the Fermi level less its valence edge. The spacing is between the two facing planes of atoms. The work of separation parts the two without letting either relax.", "free_sheet": {"structure": "2H", "lattice_A": [3.539, 3.539], "ionisation_energy_eV": 5.079, "electron_affinity_eV": 3.703}, "values": {"electron_barrier_eV": 0.747, "hole_barrier_eV": 0.629, "work_function_of_slab_underside_eV": 4.004, "vacuum_level_change_on_adding_sheet_eV": 0.398, "rigid_work_of_separation_J_per_m2": 1.734, "spacing_between_outer_planes_A": 2.409}, "cells": [{"contact_thickness": "8 planes", "contact_strains": [0.0218, -0.0058], "area_A2": 130.14, "weight": 0.5, "values": {"electron_barrier_eV": 0.756, "hole_barrier_eV": 0.62, "work_function_of_slab_underside_eV": 4.002, "vacuum_level_change_on_adding_sheet_eV": 0.409, "rigid_work_of_separation_J_per_m2": 1.749, "spacing_between_outer_planes_A": 2.404}, "largest_force_eV_per_A": 0.036, "structure_from_learned_potential": {"cell_A": [[-10.616, 0.0, 0.0], [3.539, -12.259, 0.0], [0.0, 0.0, 29.108]], "symbols": ["Mo", "Te", "Te", "Mo", "Te", "Te", "Mo", "Te", "Te", "Mo", "Te", "Te", "Mo", "Te", "Te", "Mo", "Te", "Te", "Mo", "Te", "Te", "Mo", "Te", "Te", "Mo", "Te", "Te", "Mo", "Te", "Te", "Mo", "Te", "Te", "Mo", "Te", "Te", "Hf", "Hf", "Hf", "Hf", "Hf", "Hf", "Hf", "Hf", "Hf", "Hf", "Hf", "Hf", "Hf", "Hf", "Hf", "Hf", "Hf", "Hf", "Hf", "Hf", "Hf", "Hf", "Hf", "Hf", "Hf", "Hf", "Hf", "Hf", "Hf", "Hf", "Hf", "Hf", "Hf", "Hf", "Hf", "Hf", "Hf", "Hf", "Hf", "Hf", "Hf", "Hf", "Hf", "Hf", "Hf", "Hf", "Hf", "Hf", "Hf", "Hf", "Hf", "Hf", "Hf", "Hf", "Hf", "Hf", "Hf", "Hf", "Hf", "Hf", "Hf", "Hf", "Hf", "Hf"], "positions_A": [[-10.633, -17.037, 20.06], [-10.563, -14.994, 21.904], [-10.423, -14.934, 18.222], [-12.323, -14.135, 20.07], [-12.278, -11.892, 21.772], [-12.238, -11.822, 18.599], [-14.315, -10.87, 20.175], [-14.004, -8.814, 21.944], [-13.991, -8.802, 18.48], [-7.156, -17.071, 20.22], [-6.953, -14.859, 21.848], [-6.949, -14.858, 18.625], [-8.884, -13.784, 20.179], [-8.766, -11.871, 22.063], [-8.793, -11.848, 18.235], [-10.298, -10.678, 20.179], [-10.568, -8.765, 22.093], [-10.47, -8.723, 18.225], [-12.18, -7.681, 20.181], [-12.438, -5.717, 21.995], [-12.305, -5.739, 18.131], [-3.309, -16.848, 20.172], [-3.392, -14.89, 22.009], [-3.475, -14.949, 18.029], [-4.967, -13.754, 20.144], [-5.208, -11.912, 22.108], [-5.158, -11.849, 18.104], [-6.958, -11.14, 20.194], [-6.991, -8.886, 21.9], [-7.024, -8.876, 18.668], [-8.922, -7.738, 20.276], [-8.746, -5.627, 21.981], [-8.751, -5.661, 18.585], [-5.143, -7.7, 20.213], [-5.22, -5.708, 21.999], [-5.378, -5.856, 18.189], [-4.95, -1.476, 16.145], [-0.03, -0.044, 15.911], [-3.835, -4.629, 16.099], [0.851, -3.109, 15.903], [-3.058, -7.666, 15.907], [1.795, -6.152, 15.829], [-2.24, -10.708, 15.983], [2.708, -9.147, 15.936], [0.64, -11.53, 15.17], [-5.109, -9.946, 15.116], [-2.023, -2.308, 15.13], [-7.756, -0.772, 15.182], [-1.071, -5.405, 15.137], [-6.816, -3.813, 15.18], [-0.192, -8.51, 15.212], [-5.936, -6.852, 15.192], [-1.769, -12.259, 13.317], [3.096, -10.726, 13.317], [-4.424, -3.065, 13.317], [0.442, -1.532, 13.317], [-3.539, -6.129, 13.317], [1.327, -4.597, 13.317], [-2.654, -9.194, 13.317], [2.212, -7.662, 13.317], [0.221, -9.96, 12.427], [-5.529, -8.428, 12.427], [-2.433, -0.766, 12.427], [-4.645, -11.493, 12.427], [-1.548, -3.831, 12.427], [-7.299, -2.298, 12.427], [-0.664, -6.896, 12.427], [-6.414, -5.363, 12.427], [-2.212, -10.726, 10.576], [2.654, -9.194, 10.576], [-4.866, -1.532, 10.576], [3.539, -12.259, 10.576], [-3.981, -4.597, 10.576], [0.885, -3.065, 10.576], [-3.096, -7.662, 10.576], [1.769, -6.129, 10.576], [-0.221, -8.428, 9.656], [-5.972, -6.896, 9.656], [0.664, -11.493, 9.656], [-5.087, -9.96, 9.656], [-1.991, -2.298, 9.656], [-7.741, -0.766, 9.656], [-1.106, -5.363, 9.656], [-6.856, -3.831, 9.656], [-2.654, -9.194, 7.87], [2.212, -7.662, 7.87], [-1.769, -12.259, 7.87], [3.096, -10.726, 7.87], [-4.424, -3.065, 7.87], [0.442, -1.532, 7.87], [-3.539, -6.129, 7.87], [1.327, -4.597, 7.87], [-0.664, -6.896, 7.0], [-6.414, -5.363, 7.0], [0.221, -9.96, 7.0], [-5.529, -8.428, 7.0], [-2.433, -0.766, 7.0], [-4.645, -11.493, 7.0], [-1.548, -3.831, 7.0], [-7.299, -2.298, 7.0]]}, "structure_after_dft": {"cell_A": [[-10.616, 0.0, 0.0], [3.539, -12.259, 0.0], [0.0, 0.0, 29.108]], "symbols": ["Mo", "Te", "Te", "Mo", "Te", "Te", "Mo", "Te", "Te", "Mo", "Te", "Te", "Mo", "Te", "Te", "Mo", "Te", "Te", "Mo", "Te", "Te", "Mo", "Te", "Te", "Mo", "Te", "Te", "Mo", "Te", "Te", "Mo", "Te", "Te", "Mo", "Te", "Te", "Hf", "Hf", "Hf", "Hf", "Hf", "Hf", "Hf", "Hf", "Hf", "Hf", "Hf", "Hf", "Hf", "Hf", "Hf", "Hf", "Hf", "Hf", "Hf", "Hf", "Hf", "Hf", "Hf", "Hf", "Hf", "Hf", "Hf", "Hf", "Hf", "Hf", "Hf", "Hf", "Hf", "Hf", "Hf", "Hf", "Hf", "Hf", "Hf", "Hf", "Hf", "Hf", "Hf", "Hf", "Hf", "Hf", "Hf", "Hf", "Hf", "Hf", "Hf", "Hf", "Hf", "Hf", "Hf", "Hf", "Hf", "Hf", "Hf", "Hf", "Hf", "Hf", "Hf", "Hf"], "positions_A": [[-10.609, -17.4, 20.108], [-10.63, -15.189, 21.816], [-10.558, -15.158, 18.372], [-12.481, -14.193, 20.072], [-12.323, -12.045, 21.795], [-12.286, -11.959, 18.513], [-14.378, -11.175, 20.148], [-14.045, -9.05, 21.88], [-14.032, -9.01, 18.488], [-7.268, -17.426, 20.218], [-7.052, -15.156, 21.843], [-7.055, -15.179, 18.624], [-8.89, -13.898, 20.174], [-8.805, -12.069, 22.114], [-8.797, -12.052, 18.209], [-10.308, -10.963, 20.161], [-10.641, -9.013, 22.042], [-10.515, -8.944, 18.235], [-12.218, -7.784, 20.173], [-12.475, -5.941, 22.119], [-12.338, -5.949, 18.059], [-3.303, -17.127, 20.182], [-3.491, -15.118, 21.976], [-3.546, -15.215, 18.126], [-5.129, -13.97, 20.147], [-5.276, -12.133, 22.117], [-5.269, -12.13, 18.133], [-7.026, -11.301, 20.218], [-7.008, -9.078, 21.947], [-7.044, -9.076, 18.629], [-8.908, -8.006, 20.291], [-8.79, -5.874, 21.973], [-8.783, -5.916, 18.615], [-5.213, -7.87, 20.207], [-5.243, -5.948, 22.051], [-5.384, -6.069, 18.162], [-4.978, -1.551, 16.162], [-0.029, 0.008, 15.833], [-3.894, -4.626, 16.005], [0.858, -3.084, 15.904], [-3.13, -7.727, 15.918], [1.781, -6.096, 15.827], [-2.258, -10.73, 15.973], [2.662, -9.148, 15.918], [0.646, -11.522, 15.144], [-5.104, -9.939, 15.068], [-2.004, -2.291, 15.119], [-7.75, -0.734, 15.115], [-1.095, -5.381, 15.131], [-6.858, -3.764, 15.188], [-0.208, -8.47, 15.202], [-5.961, -6.824, 15.165], [-1.769, -12.259, 13.303], [3.096, -10.726, 13.303], [-4.424, -3.065, 13.303], [0.442, -1.532, 13.303], [-3.539, -6.129, 13.303], [1.327, -4.597, 13.303], [-2.654, -9.194, 13.303], [2.212, -7.662, 13.303], [0.221, -9.96, 12.414], [-5.529, -8.428, 12.414], [-2.433, -0.766, 12.414], [-4.645, -11.493, 12.414], [-1.548, -3.831, 12.414], [-7.299, -2.298, 12.414], [-0.664, -6.896, 12.414], [-6.414, -5.363, 12.414], [-2.212, -10.726, 10.564], [2.654, -9.194, 10.564], [-4.866, -1.532, 10.564], [3.539, -12.259, 10.564], [-3.981, -4.597, 10.564], [0.885, -3.065, 10.564], [-3.096, -7.662, 10.564], [1.769, -6.129, 10.564], [-0.221, -8.428, 9.665], [-5.972, -6.896, 9.665], [0.664, -11.493, 9.665], [-5.087, -9.96, 9.665], [-1.991, -2.298, 9.665], [-7.741, -0.766, 9.665], [-1.106, -5.363, 9.665], [-6.856, -3.831, 9.665], [-2.654, -9.194, 7.881], [2.212, -7.662, 7.881], [-1.769, -12.259, 7.881], [3.096, -10.726, 7.881], [-4.424, -3.065, 7.881], [0.442, -1.532, 7.881], [-3.539, -6.129, 7.881], [1.327, -4.597, 7.881], [-0.664, -6.896, 7.033], [-6.414, -5.363, 7.033], [0.221, -9.96, 7.033], [-5.529, -8.428, 7.033], [-2.433, -0.766, 7.033], [-4.645, -11.493, 7.033], [-1.548, -3.831, 7.033], [-7.299, -2.298, 7.033]]}}, {"contact_thickness": "10 planes", "contact_strains": [0.0218, -0.0058], "area_A2": 130.14, "weight": 0.5, "values": {"electron_barrier_eV": 0.738, "hole_barrier_eV": 0.638, "work_function_of_slab_underside_eV": 4.006, "vacuum_level_change_on_adding_sheet_eV": 0.387, "rigid_work_of_separation_J_per_m2": 1.718, "spacing_between_outer_planes_A": 2.415}, "largest_force_eV_per_A": 0.038, "structure_from_learned_potential": {"cell_A": [[-10.616, 0.0, 0.0], [3.539, -12.259, 0.0], [0.0, 0.0, 31.883]], "symbols": ["Mo", "Te", "Te", "Mo", "Te", "Te", "Mo", "Te", "Te", "Mo", "Te", "Te", "Mo", "Te", "Te", "Mo", "Te", "Te", "Mo", "Te", "Te", "Mo", "Te", "Te", "Mo", "Te", "Te", "Mo", "Te", "Te", "Mo", "Te", "Te", "Mo", "Te", "Te", "Hf", "Hf", "Hf", "Hf", "Hf", "Hf", "Hf", "Hf", "Hf", "Hf", "Hf", "Hf", "Hf", "Hf", "Hf", "Hf", "Hf", "Hf", "Hf", "Hf", "Hf", "Hf", "Hf", "Hf", "Hf", "Hf", "Hf", "Hf", "Hf", "Hf", "Hf", "Hf", "Hf", "Hf", "Hf", "Hf", "Hf", "Hf", "Hf", "Hf", "Hf", "Hf", "Hf", "Hf", "Hf", "Hf", "Hf", "Hf", "Hf", "Hf", "Hf", "Hf", "Hf", "Hf", "Hf", "Hf", "Hf", "Hf", "Hf", "Hf", "Hf", "Hf", "Hf", "Hf", "Hf", "Hf", "Hf", "Hf", "Hf", "Hf", "Hf", "Hf", "Hf", "Hf", "Hf", "Hf", "Hf", "Hf", "Hf", "Hf"], "positions_A": [[-10.4, -13.815, 22.953], [-10.658, -11.85, 24.768], [-10.526, -11.871, 20.904], [-12.39, -10.905, 22.834], [-12.326, -8.868, 24.681], [-12.186, -8.806, 20.991], [-14.084, -8.012, 22.844], [-14.042, -5.766, 24.545], [-14.003, -5.697, 21.375], [-7.146, -13.874, 23.049], [-6.967, -11.765, 24.757], [-6.972, -11.798, 21.356], [-8.912, -10.949, 22.994], [-8.714, -8.735, 24.622], [-8.71, -8.734, 21.402], [-10.649, -7.662, 22.954], [-10.527, -5.746, 24.834], [-10.556, -5.725, 21.011], [-12.062, -4.553, 22.952], [-12.329, -2.641, 24.867], [-12.232, -2.599, 20.995], [-3.364, -13.835, 22.987], [-3.44, -11.841, 24.77], [-3.597, -11.987, 20.968], [-5.074, -10.723, 22.947], [-5.154, -8.766, 24.785], [-5.238, -8.826, 20.805], [-6.728, -7.629, 22.92], [-6.971, -5.787, 24.883], [-6.919, -5.726, 20.876], [-8.718, -5.016, 22.967], [-8.752, -2.762, 24.672], [-8.785, -2.752, 21.44], [-5.464, -4.743, 22.948], [-5.148, -2.688, 24.718], [-5.135, -2.676, 21.252], [-4.827, -1.536, 18.68], [0.025, -0.022, 18.601], [-4.011, -4.58, 18.759], [0.939, -3.016, 18.71], [-3.18, -7.606, 18.919], [1.741, -6.172, 18.685], [-2.065, -10.76, 18.871], [2.621, -9.239, 18.677], [0.698, -11.535, 17.907], [-5.047, -9.941, 17.951], [-1.962, -2.382, 17.981], [-7.706, -0.721, 17.961], [-1.129, -5.4, 17.94], [-6.879, -3.816, 17.884], [-0.252, -8.436, 17.9], [-5.985, -6.901, 17.95], [-1.769, -12.259, 16.092], [3.096, -10.726, 16.092], [-4.424, -3.065, 16.092], [0.442, -1.532, 16.092], [-3.539, -6.129, 16.092], [1.327, -4.597, 16.092], [-2.654, -9.194, 16.092], [2.212, -7.662, 16.092], [0.221, -9.96, 15.193], [-5.529, -8.428, 15.193], [-2.433, -0.766, 15.193], [-4.645, -11.493, 15.193], [-1.548, -3.831, 15.193], [-7.299, -2.298, 15.193], [-0.664, -6.896, 15.193], [-6.414, -5.363, 15.193], [-2.212, -10.726, 13.341], [2.654, -9.194, 13.341], [-4.866, -1.532, 13.341], [3.539, -12.259, 13.341], [-3.981, -4.597, 13.341], [0.885, -3.065, 13.341], [-3.096, -7.662, 13.341], [1.769, -6.129, 13.341], [-0.221, -8.428, 12.435], [-5.972, -6.896, 12.435], [0.664, -11.493, 12.435], [-5.087, -9.96, 12.435], [-1.991, -2.298, 12.435], [-7.741, -0.766, 12.435], [-1.106, -5.363, 12.435], [-6.856, -3.831, 12.435], [-2.654, -9.194, 10.591], [2.212, -7.662, 10.591], [-1.769, -12.259, 10.591], [3.096, -10.726, 10.591], [-4.424, -3.065, 10.591], [0.442, -1.532, 10.591], [-3.539, -6.129, 10.591], [1.327, -4.597, 10.591], [-0.664, -6.896, 9.654], [-6.414, -5.363, 9.654], [0.221, -9.96, 9.654], [-5.529, -8.428, 9.654], [-2.433, -0.766, 9.654], [-4.645, -11.493, 9.654], [-1.548, -3.831, 9.654], [-7.299, -2.298, 9.654], [-3.096, -7.662, 7.878], [1.769, -6.129, 7.878], [-2.212, -10.726, 7.878], [2.654, -9.194, 7.878], [-4.866, -1.532, 7.878], [3.539, -12.259, 7.878], [-3.981, -4.597, 7.878], [0.885, -3.065, 7.878], [-1.106, -5.363, 7.0], [-6.856, -3.831, 7.0], [-0.221, -8.428, 7.0], [-5.972, -6.896, 7.0], [0.664, -11.493, 7.0], [-5.087, -9.96, 7.0], [-1.991, -2.298, 7.0], [-7.741, -0.766, 7.0]]}, "structure_after_dft": {"cell_A": [[-10.616, 0.0, 0.0], [3.539, -12.259, 0.0], [0.0, 0.0, 31.883]], "symbols": ["Mo", "Te", "Te", "Mo", "Te", "Te", "Mo", "Te", "Te", "Mo", "Te", "Te", "Mo", "Te", "Te", "Mo", "Te", "Te", "Mo", "Te", "Te", "Mo", "Te", "Te", "Mo", "Te", "Te", "Mo", "Te", "Te", "Mo", "Te", "Te", "Mo", "Te", "Te", "Hf", "Hf", "Hf", "Hf", "Hf", "Hf", "Hf", "Hf", "Hf", "Hf", "Hf", "Hf", "Hf", "Hf", "Hf", "Hf", "Hf", "Hf", "Hf", "Hf", "Hf", "Hf", "Hf", "Hf", "Hf", "Hf", "Hf", "Hf", "Hf", "Hf", "Hf", "Hf", "Hf", "Hf", "Hf", "Hf", "Hf", "Hf", "Hf", "Hf", "Hf", "Hf", "Hf", "Hf", "Hf", "Hf", "Hf", "Hf", "Hf", "Hf", "Hf", "Hf", "Hf", "Hf", "Hf", "Hf", "Hf", "Hf", "Hf", "Hf", "Hf", "Hf", "Hf", "Hf", "Hf", "Hf", "Hf", "Hf", "Hf", "Hf", "Hf", "Hf", "Hf", "Hf", "Hf", "Hf", "Hf", "Hf", "Hf", "Hf"], "positions_A": [[-10.435, -13.927, 22.947], [-10.695, -12.076, 24.887], [-10.561, -12.077, 20.842], [-12.362, -11.265, 22.879], [-12.39, -9.058, 24.589], [-12.322, -9.024, 21.146], [-14.245, -8.059, 22.848], [-14.081, -5.916, 24.575], [-14.045, -5.834, 21.273], [-7.125, -14.14, 23.06], [-7.014, -11.997, 24.736], [-7.008, -12.037, 21.397], [-9.038, -11.267, 22.991], [-8.798, -9.02, 24.629], [-8.8, -9.041, 21.385], [-10.63, -7.791, 22.949], [-10.565, -5.938, 24.873], [-10.544, -5.92, 21.01], [-12.086, -4.823, 22.933], [-12.394, -2.878, 24.82], [-12.272, -2.811, 21.002], [-3.439, -14.008, 22.978], [-3.463, -12.078, 24.816], [-3.598, -12.189, 20.943], [-5.062, -10.981, 22.956], [-5.243, -8.986, 24.761], [-5.303, -9.081, 20.898], [-6.879, -7.849, 22.926], [-7.028, -5.997, 24.886], [-7.036, -5.998, 20.927], [-8.777, -5.148, 22.997], [-8.767, -2.938, 24.728], [-8.803, -2.939, 21.388], [-5.504, -5.038, 22.924], [-5.189, -2.916, 24.655], [-5.176, -2.878, 21.255], [-4.894, -1.594, 18.685], [0.012, 0.035, 18.602], [-4.028, -4.599, 18.734], [0.894, -3.019, 18.681], [-3.204, -7.683, 18.922], [1.737, -6.123, 18.608], [-2.13, -10.75, 18.766], [2.629, -9.215, 18.662], [0.674, -11.516, 17.899], [-5.091, -9.892, 17.951], [-1.978, -2.341, 17.964], [-7.734, -0.689, 17.928], [-1.122, -5.393, 17.892], [-6.877, -3.805, 17.828], [-0.231, -8.425, 17.872], [-5.982, -6.866, 17.874], [-1.769, -12.259, 16.073], [3.096, -10.726, 16.073], [-4.424, -3.065, 16.073], [0.442, -1.532, 16.073], [-3.539, -6.129, 16.073], [1.327, -4.597, 16.073], [-2.654, -9.194, 16.073], [2.212, -7.662, 16.073], [0.221, -9.96, 15.18], [-5.529, -8.428, 15.18], [-2.433, -0.766, 15.18], [-4.645, -11.493, 15.18], [-1.548, -3.831, 15.18], [-7.299, -2.298, 15.18], [-0.664, -6.896, 15.18], [-6.414, -5.363, 15.18], [-2.212, -10.726, 13.327], [2.654, -9.194, 13.327], [-4.866, -1.532, 13.327], [3.539, -12.259, 13.327], [-3.981, -4.597, 13.327], [0.885, -3.065, 13.327], [-3.096, -7.662, 13.327], [1.769, -6.129, 13.327], [-0.221, -8.428, 12.432], [-5.972, -6.896, 12.432], [0.664, -11.493, 12.432], [-5.087, -9.96, 12.432], [-1.991, -2.298, 12.432], [-7.741, -0.766, 12.432], [-1.106, -5.363, 12.432], [-6.856, -3.831, 12.432], [-2.654, -9.194, 10.588], [2.212, -7.662, 10.588], [-1.769, -12.259, 10.588], [3.096, -10.726, 10.588], [-4.424, -3.065, 10.588], [0.442, -1.532, 10.588], [-3.539, -6.129, 10.588], [1.327, -4.597, 10.588], [-0.664, -6.896, 9.672], [-6.414, -5.363, 9.672], [0.221, -9.96, 9.672], [-5.529, -8.428, 9.672], [-2.433, -0.766, 9.672], [-4.645, -11.493, 9.672], [-1.548, -3.831, 9.672], [-7.299, -2.298, 9.672], [-3.096, -7.662, 7.9], [1.769, -6.129, 7.9], [-2.212, -10.726, 7.9], [2.654, -9.194, 7.9], [-4.866, -1.532, 7.9], [3.539, -12.259, 7.9], [-3.981, -4.597, 7.9], [0.885, -3.065, 7.9], [-1.106, -5.363, 7.048], [-6.856, -3.831, 7.048], [-0.221, -8.428, 7.048], [-5.972, -6.896, 7.048], [0.664, -11.493, 7.048], [-5.087, -9.96, 7.048], [-1.991, -2.298, 7.048], [-7.741, -0.766, 7.048]]}}], "notes_on_the_results": {"notes": ["in the first cell, the atoms of the sheet's lowest plane lie from 2.12 to 2.69 Å over the contact's top plane, and the barriers are means over places that differ by up to 0.24 eV", "in the second cell, the atoms of the sheet's lowest plane lie from 2.13 to 2.69 Å over the contact's top plane, and the barriers are means over places that differ by up to 0.24 eV", "the sheet is chemically bound, by over 1 J/m², so mixed states may lie in its gap, and the barriers only say where the free sheet's edges would lie"]}, "run_times": ["starting structure from the learned potential PET-MAD, 2 runs (100 to 116 atoms): 59 to 62 s each on 16 vCPUs (AMD EPYC).", "r²SCAN+rVV10 relaxation in our DFT code, 2 runs (100 to 116 atoms): 2,223 to 2,774 s each on 60 vCPUs (Intel Xeon).", "r²SCAN+rVV10 single point in our DFT code, 2 runs (100 to 116 atoms): 338 to 431 s each on 60 vCPUs (AMD EPYC, Intel Xeon).", "r²SCAN+rVV10 single points on the whole and its two parts in our DFT code, 2 runs (100 to 116 atoms): 320 to 470 s each on 60 vCPUs (AMD EPYC)."]}